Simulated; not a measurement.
{"formula": "CuScSe2", "space_group": "P3m1", "property": "relaxed structure and formation energy", "method": {"name": "r²SCAN", "program": "dft", "known_error": "On compounds other than oxides and halides in our tests, it missed measured formation enthalpies by 0.06 eV per atom and volumes by 1.6% on average. Its competing phases and elements may have used any of our builds. Put on one zero, their energies agreed within 0.13 meV per atom in nine of ten, but about one magnetic run in fifty ended in another state."}, "notes": ["A learned potential took the relaxation's first steps, and DFT finished it. No distortion of lower symmetry was looked for, except any that an order of spins or orbitals brings, so the crystal may be unstable against one.", "The hull is built from a list of measured and predicted phases of these elements, in the same method. Most of those were relaxed by a learned potential and then loosely by DFT, which in a few left the potential's cell as it was.", "In our tests the cohesive energies of 22 transition metals missed by 0.4 eV per atom on average, and a compound carries its elements' errors in proportion.", "A label such as Se1 counts that element's sites, in the structure's order.", "The formation energy is relative to fcc Cu, hcp Sc (ferromagnetic in r²SCAN, unlike the real metal; the moments lower that metal by about 40 meV per Sc atom) and trigonal Se.", "The relaxed crystal is itself among the listed phases, one from the Materials Project.", "r²SCAN puts Cu's and Ag's filled d levels too high, so such a compound's gap is typically 0.6 to 1.1 eV too narrow, and can close."], "values": {"formation_energy_eV_per_atom": -1.281, "energy_above_hull_meV_per_atom": 12, "cohesive_energy_eV_per_atom": 4.53, "band_gap_eV": 0.86, "gap_is_direct": false, "least_direct_gap_eV": 1.42, "density_g_per_cm3": 5.29, "volume_Å3_per_atom": 20.91, "magnetic_order": "none", "dimensions_of_bonding": 3, "is_polar": true, "nearest_neighbours_Å": {"Cu–Se": 2.39, "Sc–Se": 2.67}, "neighbours": {"Cu": "4 Se (1 at 2.39 and 3 at 2.42 Å) [CuSe₄ tetrahedron]", "Sc": "6 Se (3 at 2.67 and 3 at 2.79 Å) [ScSe₆ octahedron, angles 88 to 94°]", "Se1": "1 Cu at 2.39 Å and 3 Sc at 2.67 Å", "Se2": "3 Cu at 2.42 Å and 3 Sc at 2.79 Å"}, "shortest_distances_of_other_pairs_Å": {"Cu–Sc": 3.36, "Cu–Cu": 3.92, "Sc–Sc": 3.92}, "lowest_mixture_of_other_formulas": [{"formula": "Sc2Se3", "space_group": "Fddd", "share_of_atoms": 0.625, "formation_energy_eV_per_atom": -1.97, "structure_is_from": "the Materials Project"}, {"formula": "Cu3Se2", "space_group": "P-42_1m", "share_of_atoms": 0.312, "formation_energy_eV_per_atom": -0.191, "structure_is_from": "the Materials Project"}, {"formula": "Cu", "share_of_atoms": 0.062}], "energy_above_that_mixture_meV_per_atom": 10}, "measured": ["Measured on CuScSe2 (trigonal, P-3): density 5.39 g/cm³ (X-ray)."], "structure": {"cell": {"a": 3.916, "c": 6.296}, "sites": [["Cu", "1a", 0, 0, 0], ["Sc", "1b", "1/3", "2/3", 0.3947], ["Se", "1a", 0, 0, 0.6207], ["Se", "1c", "2/3", "1/3", 0.1353]], "relaxed_in": "r²SCAN", "before_relaxation": {"source": "a calculated one from the Materials Project", "space_group": "P3m1", "cell": {"a": 3.924, "c": 6.287}, "sites": [["Cu", "1a", 0, 0, 0], ["Sc", "1b", "1/3", "2/3", 0.3931], ["Se", "1a", 0, 0, 0.6191], ["Se", "1c", "2/3", "1/3", 0.1326]]}}, "notes_on_the_results": {"notes": ["Through its 4 Se, Cu shares edges with 3 Sc, and corners with 6 Cu (Cu–Se–Cu 108°) and 6 Sc. Through its 6 Se, Sc shares edges with 3 Cu and 6 Sc, and corners with 6 Cu.", "The crystal lies 12 meV per atom above another structure of this formula, one from the Materials Project in space group C2/m. That structure has a formation energy of −1.293 eV per atom and 20.8 Å³ per atom, and is listed with 8 atoms in its primitive cell. On its own mesh of k-points, that structure's gap is 0.9 eV in r²SCAN (a full calculation, which looks between those k-points, may find it up to 1 eV narrower, or closed).", "No moments survive from a start with parallel spins.", "The band gap is indirect, from Γ to L. The least direct gap lies at Γ."]}, "run_times": {"relaxation_and_ground_state": ["The learned potential PET-MAD, first guess at the structure, which DFT may not use (4 atoms): 10 s on 4 vCPUs (AMD EPYC).", "r²SCAN single point, 3 runs (4 atoms): from 8 s (144 k-points, spin-polarised) to 9 s (450 k-points) on 4 vCPUs (AMD EPYC), summing to 25 s.", "r²SCAN relaxation (4 atoms, 288 k-points, 4 steps): 11 s on 4 vCPUs (AMD EPYC).", "r²SCAN single point with band energies, 3 runs (4 atoms, 320 k-points): from 8 s (bands at 21 k-points) to 12 s (bands at 191 k-points) on 4 vCPUs (AMD EPYC), summing to 28 s.", "Together these used 4.9 vCPU-minutes."]}}